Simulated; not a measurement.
{"formula": "Nb4N5", "space_group": "I4/m", "property": "relaxed structure and formation energy", "method": {"name": "r²SCAN", "program": "dft", "known_error": "On compounds other than oxides and halides in our tests, it missed measured formation enthalpies by 0.06 eV per atom and volumes by 1.6% on average. Its competing phases and elements may have used any of our builds. Put on one zero, their energies agreed within 0.13 meV per atom in nine of ten, but about one magnetic run in fifty ended in another state."}, "notes": ["A learned potential took the relaxation's first steps, and DFT finished it. No distortion of lower symmetry was looked for, except any that an order of spins or orbitals brings, so the crystal may be unstable against one.", "The hull is built from a list of measured and predicted phases of these elements, in the same method. Most of those were relaxed by a learned potential and then loosely by DFT, which in a few left the potential's cell as it was.", "In our tests the cohesive energies of 22 transition metals missed by 0.4 eV per atom on average, and a compound carries its elements' errors in proportion.", "The states at the Fermi level are averaged over about 0.1 eV.", "A label such as N1 counts that element's sites, in the structure's order.", "The formation energy is relative to bcc Nb and N₂ molecules.", "Our list of phases has no other structure of this formula, so none was compared."], "structure": {"cell": {"a": 6.879, "c": 4.28}, "sites": [["Nb", "8h", 0.1051, 0.2837, 0], ["N", "2a", 0, 0, 0], ["N", "8h", 0.1921, 0.5927, 0]], "relaxed_in": "r²SCAN", "before_relaxation": {"source": "a measured one from the Crystallography Open Database", "space_group": "I4/m", "cell": {"a": 6.873, "c": 4.298}, "sites": [["Nb", "8h", 0.1, 0.3, 0], ["N", "2a", 0, 0, 0], ["N", "8h", 0.2, 0.6, 0]]}}, "values": {"formation_energy_eV_per_atom": -1.233, "energy_above_hull_meV_per_atom": 26, "cohesive_energy_eV_per_atom": 6.75, "band_gap_eV": 0.0, "states_at_fermi_level_per_eV_per_atom": 0.2, "unenhanced_sommerfeld_coefficient_mJ_per_K2_per_mol_of_atoms": 0.46, "density_g_per_cm3": 7.24, "volume_Å3_per_atom": 11.25, "magnetic_order": "none", "dimensions_of_bonding": 3, "is_polar": false, "nearest_neighbours_Å": {"Nb–N": 2.08}, "neighbours": {"Nb": "6 N at 2.08 to 2.21 Å and 9 Nb at 2.94 to 3.31 Å [NbN₆ octahedron, angles 83 to 93°]", "N1": "4 Nb at 2.08 Å", "N2": "5 Nb (2 at 2.15, 1 at 2.17 and 2 at 2.21 Å)"}, "lowest_mixture_of_other_formulas": [{"formula": "Nb5N6", "space_group": "P6_3/mcm", "share_of_atoms": 0.873, "formation_energy_eV_per_atom": -1.285, "structure_is_from": "the Materials Project"}, {"formula": "Nb3N5", "space_group": "Cmcm", "share_of_atoms": 0.127, "formation_energy_eV_per_atom": -1.075, "structure_is_from": "the Materials Project"}], "energy_above_that_mixture_meV_per_atom": 26}, "measured": ["Measured at an unlisted temperature: a = 6.873 Å and c = 4.298 Å (Terao, Journal of the Less-Common Metals 23, 159, 1971; COD 1539323). The relaxed volume is 0.2% smaller. In the measured cell, the relaxed fractional coordinates put every atom within 0.12 Å of its measured place.", "Measured: volume 11.28 Å³/atom (diffraction)."], "notes_on_the_results": {"notes": ["Through its 6 N, Nb shares edges with 9 Nb, and corners with 5 Nb (Nb–N–Nb 170 to 180°).", "The relaxed crystal is itself among the listed phases, one from the Materials Project, and the Materials Project or the COD lists a sample in its space group.", "No lower state came from starting with parallel spins."]}, "run_times": {"relaxation_and_ground_state": ["r²SCAN single point, 5 runs (9 atoms): from 7 s (320 k-points, spin-polarised, light settings) to 12 s (864 k-points) on 4 vCPUs, summing to 48 s.", "r²SCAN relaxation, 2 runs (9 atoms): 10 s (360 k-points, 6 steps) and 34 s (864 k-points, 5 steps) on 4 vCPUs.", "r²SCAN single point with band energies (9 atoms, 500 k-points, bands at 282 k-points): 18 s on 4 vCPUs (Intel Xeon 6975P-C).", "Together these used 7.3 vCPU-minutes."]}}